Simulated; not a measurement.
{"formula": "PtSnF6", "space_group": "C2/m", "property": "electronic permittivity and Born charges", "method": {"name": "HSE06 perturbation theory, with the ions held, on the structure from r²SCAN+rVV10", "program": "dft", "known_error": "In our tests of HSE06 on 19 crystals without moments, the electronic permittivity was typically 2% from the measured one, and at worst 35% too low."}, "notes": ["The indices and the reflectance, at normal incidence, hold well below the gap and above the vibrations, and the polarisability is by Clausius and Mossotti's relation. A single permittivity is a mean over directions, and the single index and the reflectance follow from the mean electronic permittivity. The principal indices are listed lowest first, and the birefringence is their spread.", "Tensors have x along a and y in the plane of a and b, and a Born tensor is that of the atom at its site's listed position, with a row for each direction of the field. An element's sites are numbered in the structure's order.", "The structure's stability wasn't tested in HSE06.", "The values leave out spin–orbit coupling.", "The remaining notes are on the crystal's structure and ground state.", "In our tests on compounds of Rh, Ir, Pd, Pt or Au with oxygen or a halogen, the gap in r²SCAN+rVV10 was typically 30 to 50% narrower than HSE06's, which may itself be too wide.", "With spin–orbit coupling a gap in r²SCAN+rVV10 is usually too narrow, so it needn't be nearer the real one than the gap without."], "caution": "The crystal's structure or ground state is in some doubt; see the notes after the results.", "values": {"electronic_permittivity": 2.5, "refractive_index": 1.58, "principal_refractive_indices": [1.517, 1.606, 1.616], "birefringence": 0.099, "reflectance_below_the_gap": 0.051, "electronic_polarisability_Å3_per_formula_unit": 9.0, "electronic_permittivity_tensor": [[2.41, 0, -0.14], [0, 2.61, 0], [-0.14, 0, 2.47]], "born_charges_e": [{"site": "Pt", "mean": 1.89, "tensor": [[1.67, 0, -0.8], [0, 2.6, 0], [-1.2, 0, 1.4]]}, {"site": "Sn", "mean": 4.07, "tensor": [[3.22, 0, -0.52], [0, 4.64, 0], [0.27, 0, 4.34]]}, {"site": "F1", "mean": -0.91, "tensor": [[-1.09, 0, 0.04], [0, -0.79, 0], [-0.03, 0, -0.83]]}, {"site": "F2", "mean": -1.04, "tensor": [[-0.68, -0.38, 0.31], [-0.36, -1.41, 0.74], [0.25, 0.73, -1.02]]}]}, "structure": {"cell": {"a": 8.936, "b": 5.595, "c": 4.811, "beta": 109.67}, "sites": [["Pt", "2a", 0, 0, 0], ["Sn", "2d", 0, 0.5, 0.5], ["F", "4i", 0.3107, 0, 0.595], ["F", "8j", 0.0948, 0.2462, 0.8111]], "relaxed_in": "r²SCAN+rVV10", "starting_structure": "a calculated one from the Alexandria database"}, "ground_state": {"method": "r²SCAN+rVV10", "program": "dft", "energy_above_hull_meV_per_atom": 91, "magnetic_order": "none"}, "notes_on_the_results": {"notes": ["Light that passes straight through the layers has indices of 1.595 and 1.616, which differ by 0.020.", "The remaining notes are on the crystal's structure and ground state.", "The crystal's relaxation moved far from the starting structure.", "The crystal's relaxation began in space group P-1 with 8 atoms in the primitive cell, and ended within 0.03 Å of the higher symmetry of space group C2/m."]}, "run_times": {"this_property": ["HSE06 single point (8 atoms, 48 k-points): 15 s on 16 vCPUs (Intel Xeon).", "HSE06 DFPT permittivity and Born charges with their ground state (8 atoms, 48 k-points, further k-points of its own for the field's response): 55 s on 16 vCPUs (Intel Xeon).", "Together these used 19 vCPU-minutes."]}}